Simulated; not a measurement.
{"film": "amorphous In–Ga–Zn oxide (In:Ga:Zn = 1:1:4)", "defect": "one H in an oxygen vacancy", "method": "Plane-wave PAW DFT in VASP 6.6.1, with the potentials In_d, Ga_d_GW, Zn, O and H, at 450 eV, in a periodic amorphous cell of about 72 metal atoms, made self-consistent at the one k-point (¼, ¼, ¼). Each run begins with a rough one in PBEsol, which in a charged cell gives a BRMIX warning, as it starts from neutral atoms. Every run is a single point at a structure that r²SCAN relaxed in our DFT code, in a cell that a learned potential had quenched. A defect's structure is a minimum from a search about one site. It needn't be the lowest there, nor its charge the stable one. The cell has one defect for about 100 O, and a uniform background cancels any charge. Its O are matched to the perfect film's by the least movement, which also names any vacant site, and a distance from the defect is from the nearest of that site and its H. r²SCAN and LAK are meta-GGAs, and HSE06 is a screened hybrid. A hyperfine coupling, as ESR or ENDOR sees it, is between the cell's one unpaired electron and a nucleus, with the atoms at rest, scalar relativity and no spin–orbit coupling. It has an isotropic (Fermi contact) part and a dipolar one, and its principal values include both. The core's polarisation is included for O, and left out for the metals. The nuclear g-factors are 5.586 for ¹H, −0.758 for ¹⁷O, 1.231 for ¹¹⁵In, 1.344 for ⁶⁹Ga and 0.350 for ⁶⁷Zn, from PySCF's table. An atom's spin is that within its own sphere, so the atoms' spins add up to less than one, and H's small sphere holds only about 37% of a neutral H atom's. The spread is the share of the atoms over which the spin lies, by the participation ratio of their spins' sizes. The pattern's standard deviation is that in field of all the ESR lines together, resolved splittings included, from the couplings of all the cell's In, Ga and H, taken as those isotopes, over all directions, at a g of 2 and in a much greater field. It isn't one line's width, and where one nucleus gives most of it, ESR may see separate lines. In, Ga and Zn count as bonded to O within 2.65, 2.35 and 2.5 Å, and to H within 2.45, 2.2 and 2.25, and H to O within 1.3.", "film's_making": "The film is modelled by 6 cubic, periodic and stoichiometric cells of 156 atoms, with no surface and no hydrogen of their own. A learned potential cooled each from a melt, at 10 K/ps from 1,900 to 700 K, at no pressure. 2 more of this film's cells were dropped for beginning to crystallise. r²SCAN relaxed the cells to zero pressure, though a cube keeps a shear stress of about 1 GPa, and aged them: it put a vacancy (neutral, and +2) or a proton at each O, or a hydride beside each metal atom, relaxed, undid that and relaxed again, and kept any form that was over 0.04 eV lower with no O–O or metal–metal bond. A wider search can still find lower ones. A sputtered or ALD film isn't made so, and its structure may differ.", "known_errors": "Such a form is almost never the stable one, and many sites have none. Of about 2,100, 99% lay over the mean of the two neighbouring charges in HSE06, and a neutral H atom by 1.7 to 3.2 eV. In eight small radicals in r²SCAN, each element's largest principal values were on average within 3% of those of PySCF with all electrons. In another, whose spin lies in a p orbital of O, r²SCAN's isotropic part there was 50% too large, and HSE06's 4%. At a Zn with spin in its d shell, the core's term that is left out can exceed the isotropic coupling. In six defects' cells in r²SCAN, four k-points moved the largest isotropic coupling by at most 3%, though in three the gap closed, so a larger cell, which wasn't tried, might not hold the electron so. LAK's and HSE06's values are at r²SCAN's structure, and would differ at their own. No second code has repeated a film.", "lab_check": "Against the largest principal values at ten nuclei, of interstitial Zn in ZnSe, H in CaF₂, muonium in MgO and the radicals ZnH, GaO and InO, HSE06's median miss was 5%, with eight within 30%, which passes our bars of 15% and three quarters. r²SCAN's was 5%, and LAK's 6%. But the only Ga and In among them, in GaO and InO, were 46 and 68% too small in HSE06, 30 and 44% in r²SCAN, and 10 and 12% in LAK. We found no measured coupling of a vacancy, or in a film.", "series": "Hyperfine couplings: single H atoms in oxygen vacancies in amorphous In–Ga–Zn oxide (In:Ga:Zn = 1:1:4)", "cell": {"name": "cell 6, site 108", "atoms_with_no_defect": "In12 Ga12 Zn48 O84", "side_Å": 12.51, "film's_density_g/cm³": 5.7}, "charge": "0", "hydrogen_is": "H on metal", "metals_about_the_vacant_site_in_the_perfect_film": "InZn2", "electrons": "one more than O²⁻, OH⁻, H⁻ and H₂ need", "energy_over_the_mean_of_the_two_neighbouring_charges'_forms_in_HSE06_in_dft,_which_is_positive_if_this_form_is_never_the_stable_one_eV": 1.15, "spin's_spread": {"r²SCAN": 0.029, "LAK": 0.029, "HSE06": 0.025}, "atom_with_the_most_spin_in_its_sphere": {"r²SCAN": "In 9", "LAK": "In 9", "HSE06": "In 9"}, "nuclei,_which_are_any_H_and_the_atoms_with_the_most_spin_or_contact_density": [{"nucleus": "¹H of atom 155", "neighbours_(and_how_many_O_each_metal_has)": "Zn at 1.71 Å (3 O), Zn at 1.75 Å (3 O), In at 2.30 Å (2 O); nearest O at 2.82 and 2.95 Å", "spin_in_s,_p_and_d": {"r²SCAN": "0.024 0.001 0.000", "LAK": "0.023 0.001 0.000", "HSE06": "0.023 0.001 0.000"}, "isotropic_coupling_MHz": {"r²SCAN": 96, "LAK": 94, "HSE06": 89}, "principal_values_MHz": {"r²SCAN": [93, 93, 103], "LAK": [90, 91, 100], "HSE06": [85, 86, 96]}}, {"nucleus": "¹¹⁵In of atom 9", "neighbours": "O at 2.03 and 2.05 Å; H at 2.30 Å; nearest metal Zn at 3.17 Å", "from_the_defect_Å": 2.3, "in_the_perfect_film": "O at 2.01, 2.05, 2.07 and 2.17 Å; nearest metal Zn at 2.96 Å", "moved_from_there_Å": 1.5, "spin_in_s,_p_and_d": {"r²SCAN": "0.187 0.094 -0.002", "LAK": "0.197 0.097 -0.007", "HSE06": "0.217 0.090 0.003"}, "isotropic_coupling_MHz": {"r²SCAN": 6101, "LAK": 6652, "HSE06": 6291}, "principal_values_MHz": {"r²SCAN": [6002, 6010, 6291], "LAK": [6543, 6554, 6858], "HSE06": [6181, 6201, 6492]}}, {"nucleus": "¹⁷O of atom 127", "neighbours_(and_how_many_O_each_metal_has)": "Zn at 1.91 Å (4 O), Zn at 1.96 Å (4 O), In at 2.03 Å (2 O)", "from_the_defect_Å": 3.4, "in_the_perfect_film": "Zn at 1.92 Å (4 O), Zn at 1.96 Å (4 O), In at 2.05 Å (4 O)", "moved_from_there_Å": 0.19, "spin_in_s,_p_and_d": {"r²SCAN": "0.005 0.098 0.000", "LAK": "0.005 0.101 0.000", "HSE06": "0.005 0.099 0.000"}, "isotropic_coupling_MHz": {"r²SCAN": -38.9, "HSE06": -37.3}, "principal_values_MHz": {"r²SCAN": [-19.4, -19.6, -77.8], "LAK": [-23.4, -23.6, -78.2], "HSE06": [-17.2, -17.6, -76.9]}}, {"nucleus": "¹⁷O of atom 85", "neighbours_(and_how_many_O_each_metal_has)": "Ga at 1.85 Å (4 O), Zn at 1.94 Å (4 O), In at 2.05 Å (2 O)", "from_the_defect_Å": 3.57, "in_the_perfect_film": "Ga at 1.84 Å (4 O), Zn at 1.95 Å (4 O), In at 2.01 Å (4 O)", "moved_from_there_Å": 0.16, "spin_in_s,_p_and_d": {"r²SCAN": "0.005 0.098 0.000", "LAK": "0.005 0.098 0.000", "HSE06": "0.006 0.099 0.000"}, "isotropic_coupling_MHz": {"r²SCAN": -43.0, "LAK": -45.8, "HSE06": -43.1}, "principal_values_MHz": {"r²SCAN": [-23.4, -23.5, -82.1], "LAK": [-27.6, -27.8, -82.1], "HSE06": [-23.1, -23.1, -83.2]}}, {"nucleus": "⁶⁷Zn of atom 45", "neighbours": "O at 1.94, 1.95 and 2.04 Å; H at 1.71 Å; nearest metal Ga at 2.76 Å", "from_the_defect_Å": 1.71, "in_the_perfect_film": "O at 1.92, 1.93, 1.96 and 2.08 Å; nearest metal Ga at 2.75 Å", "moved_from_there_Å": 0.06, "spin_in_s,_p_and_d": {"r²SCAN": "0.003 0.005 0.007", "LAK": "0.003 0.005 0.007", "HSE06": "0.003 0.005 0.006"}, "isotropic_coupling_MHz": {"r²SCAN": 15.0, "LAK": 13.9, "HSE06": 15.7}, "principal_values_MHz": {"r²SCAN": [12.6, 14.4, 18.1], "LAK": [11.5, 13.3, 16.9], "HSE06": [13.4, 15.0, 18.6]}}, {"nucleus": "⁶⁷Zn of atom 70", "neighbours": "O at 1.90, 1.94 and 1.99 Å; H at 1.75 Å; nearest metal Zn at 2.83 Å", "from_the_defect_Å": 1.75, "in_the_perfect_film": "O at 1.91, 1.92, 1.95 and 2.09 Å; nearest metal Zn at 3.00 Å", "moved_from_there_Å": 0.14, "spin_in_s,_p_and_d": {"r²SCAN": "0.002 0.004 0.006", "LAK": "0.002 0.004 0.006", "HSE06": "0.002 0.004 0.005"}, "isotropic_coupling_MHz": {"r²SCAN": 10.0, "LAK": 9.3, "HSE06": 10.5}, "principal_values_MHz": {"r²SCAN": [7.8, 9.6, 12.6], "LAK": [7.2, 8.8, 11.9], "HSE06": [8.5, 10.0, 13.0]}}, {"nucleus": "⁶⁷Zn of atom 25", "neighbours": "O at 1.95, 1.97, 2.04 and 2.05 Å; nearest metal Zn at 2.84 Å", "from_the_defect_Å": 6.15, "in_the_perfect_film": "O at 1.96, 1.97, 2.05 and 2.07 Å; nearest metal Zn at 2.83 Å", "moved_from_there_Å": 0.05, "spin_in_s,_p_and_d": {"r²SCAN": "0.002 0.002 0.001", "LAK": "0.002 0.002 0.001", "HSE06": "0.002 0.002 0.001"}, "isotropic_coupling_MHz": {"r²SCAN": 7.6, "LAK": 7.3, "HSE06": 6.5}, "principal_values_MHz": {"r²SCAN": [7.0, 7.1, 8.7], "LAK": [6.6, 6.7, 8.5], "HSE06": [6.0, 6.1, 7.5]}}], "ESR_pattern's_standard_deviation_mT": {"whole": {"r²SCAN": 626.2, "LAK": 682.7, "HSE06": 645.7}, "without_the_nucleus_that_adds_most": {"r²SCAN": 3.0, "LAK": 2.4, "HSE06": 2.5}}, "run_times": ["r²SCAN single point with spin, and hyperfine couplings, in VASP (156 atoms): 2,014 s on 16 vCPUs (AMD EPYC).", "LAK single point with spin, and hyperfine couplings, in VASP (156 atoms): 3,366 s on 16 vCPUs (AMD EPYC).", "HSE06 single point with spin, and hyperfine couplings, in VASP (156 atoms): 4,394 s on 32 vCPUs (AMD EPYC)."]}